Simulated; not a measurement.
{"formula": "Ce3AlS6", "space_group": "Cmc2_1", "property": "orbital make-up of the electronic states", "method": {"name": "r²SCAN, with Löwdin's projections of the states", "program": "our DFT code", "known_error": "In our tests on 61 crystals, our DFT code and VASP agreed within 0.05 eV on a centre and 1 point on a share nine times in ten, but another choice of orbitals often changes a share by 10 to 60% of itself, and typically moves a centre by 0.1 eV, or by 0.3 for an early metal's d and 0.7 for a metal's p."}, "notes": ["Our DFT code projects the states on free atoms' orbitals, made orthogonal by Löwdin's method, and our own script averages over energy, so counts and shares are approximate.", "A shell's centre is the mean energy of the middle 80% of its filled states, over all its element's atoms, and its marks are the means around their 10% and 90% points. Its count includes its share of the bonds, so a formally empty shell has one too.", "Energies are from the valence-band top, and states are counted down to −12 eV, or −17 for Ce 5d, Al 3p and S 3p. A shell may have gaps between its marks, so its centre is a mean and needn't be a level. Weight in a distant band can pull a mark far out, and the centre too.", "The shares of the highest filled and the lowest empty state are means over any states that are degenerate with them. Those within 0.3 eV can differ, since a flatter band nearby can outweigh that state.", "The rest of the states lies in shells that aren't named, such as most elements' outer s, or in no orbital, as between the atoms. Most metals' empty p shells aren't projected on, so their neighbours' counts and shares take in part of that weight.", "The d shell of Ce is wide enough to take in part of the neighbours' states, so its weight in the filled states can be too high.", "These states are calculated without spin–orbit coupling, which would split Ce 4f.", "The remaining notes are on the crystal's structure and ground state.", "r²SCAN leaves the 4f electron of trivalent Ce at the Fermi level, which can make an insulator a metal. A partly filled 4f shell has several states in r²SCAN, and a calculation can end in one that is up to 0.1 eV per atom above the lowest.", "Beside the open 4f shell of trivalent Ce, Eu or Yb, the gap in r²SCAN usually opens at the 4f levels, and was 4 to 8 times too narrow in our tests on five oxides.", "r²SCAN can choose the wrong magnetic order, or give one to a crystal that really has none."], "caution": "The crystal's structure or ground state is in some doubt; see the notes after the results.", "structure": {"cell": {"a": 11.071, "b": 13.804, "c": 6.659}, "sites": [["Ce", "4a", 0, 0.1038, 0], ["Ce", "8b", 0.1855, 0.398, 0.068], ["Al", "4a", 0, 0.3031, 0.6164], ["S", "4a", 0, 0.2846, 0.2798], ["S", "4a", 0, 0.4565, 0.7438], ["S", "8b", 0.161, 0.0223, 0.2847], ["S", "8b", 0.1598, 0.2374, 0.7765]], "relaxed_in": "r²SCAN", "starting_structure": "a calculated one from the Alexandria database"}, "values": {"filled_shells": {"Ce 5d": {"electrons_per_atom": 1.7, "centre_eV": null, "lower_mark_eV": null, "upper_mark_eV": -2.5}, "Ce 4f": {"electrons_per_atom": 1.2, "centre_eV": -0.39, "lower_mark_eV": -2.6, "upper_mark_eV": 0.0}, "Al 3p": {"electrons_per_atom": 1.6, "centre_eV": null, "lower_mark_eV": null, "upper_mark_eV": -3.5}, "S 3p": {"electrons_per_atom": 4.7, "centre_eV": -3.31, "lower_mark_eV": -4.9, "upper_mark_eV": -2.1}}, "shares_within_0.3_eV_of_the_valence_band_top_percent": {"Ce 4f": 98, "S 3p": 1, "Ce 5d": 1}, "shares_within_0.3_eV_of_the_conduction_band_bottom_percent": {"Ce 4f": 92, "Ce 5d": 5, "S 3p": 1, "the rest": 1}, "shares_of_the_highest_filled_state_percent": {"Ce 4f": 96, "S 3p": 3, "Ce 5d": 1, "the rest": 1}, "shares_of_the_lowest_empty_state_percent": {"Ce 4f": 72, "Ce 5d": 23, "Al 3p": 1, "S 3p": 1, "the rest": 3}, "other_spins_edge_below_the_valence_band_top_eV": 1.54, "other_spins_edge_above_the_conduction_band_bottom_eV": 0.4, "top_and_bottom_have_opposite_spins": false}, "ground_state": {"method": "r²SCAN", "program": "our DFT code", "energy_above_hull_meV_per_atom": 0, "magnetic_order": "ferromagnetic", "kind_of_order_is_decided_in_this_method": false}, "notes_on_the_results": {"notes": ["Part of Ce 5d lies far down, among the s bands, which pull its lower mark down to −12.5 eV, and can pull its centre too, which comes out at −4.51 eV, so neither is given as a value.", "Part of Al 3p lies far down, among the s bands, which pull its lower mark down to −13.3 eV, and can pull its centre too, which comes out at −7.46 eV, so neither is given as a value.", "The remaining notes are on the crystal's structure and ground state.", "The magnetic order is undecided, since the lowest states are too close to rank with confidence."]}, "run_times": {"this_property": ["Our DFT code, r²SCAN single point with density of states (20 atoms, 80 k-points, 441-point k-mesh for the density of states, spin-polarised): 9.5 min on 16 vCPUs (Intel Xeon)."]}}